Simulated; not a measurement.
{"formula": "CsTmZnTe3", "space_group": "Cmcm", "property": "point defect", "of": {"defect": "Tm on Cs's site"}, "method": {"name": "r²SCAN+rVV10 supercell at one k-point, searched from several starting structures in PBEsol, corrected for its size, and set against HSE06's band edges, with the 4f electrons of Tm held in the core, as many as Tm³⁺ has", "program": "VASP 6.6.1, with our DFT code for the band edges and the permittivity, and pydefect 0.10.1 for the correction", "known_error": "This sort of defect wasn't checked systematically, but donors' levels deeper than 0.1 eV were 0.4 eV from measured ones on average, and anion vacancies' 0.6 eV; any level at which the 4f shell of Tm gains or loses an electron is missing, and so is any charge that needs one; formation energies were 0.5 eV off for Schottky and Frenkel pairs, nearly all in halides, and a like calculation of neutral oxygen vacancies was 0.8 eV off."}, "notes": ["Charges from +2 to 0 were calculated, in a supercell of 48 atoms whose images lie 10.6 Å apart. There, at one mean-value k-point, away from Γ, VASP relaxed twelve defect structures with PBEsol, and then, with r²SCAN+rVV10, the best at each charge that the defect held. A relaxation stops, often at its first step in the second functional, once it is predicted to gain under 4 meV more in the first or 8 meV in the second, and that gain is counted. One that runs out of steps may have up to 50 meV left. The size correction (after Kumagai and Oba) uses a static permittivity of 7.1 to 13.5 by axis.", "The competing phases have Tm only as trivalent, so a real phase with another valence could raise the defect's least cost.", "The remaining notes are on the crystal's structure and ground state.", "Tm is calculated as trivalent, with its 4f electrons held in the core, so their moment and levels are left out. Its PAW file is pslibrary's, regenerated with an added f projector that was set by agreement with VASP.", "Tm's empty 4f level may really lie below the conduction band, and narrow the gap.", "The gap in r²SCAN+rVV10 is typically 20 to 30% too narrow, by our tests.", "With spin–orbit coupling a gap in r²SCAN+rVV10 is usually too narrow, so it needn't be nearer the real one than the gap without.", "The ground state's values with spin–orbit coupling are our DFT code's without it, plus the changes that VASP finds in r²SCAN, since our DFT code can't add it with our PAW files that hold 4f electrons in the core."], "caution": "The crystal's structure or ground state is in some doubt; see the notes after the results.", "values": {"host_band_gap_eV": 2.09, "stable_charges": [2, 1, 0], "further_charges_may_be_stable": true, "transition_levels": [{"charges": "+2/+1", "above_valence_band_eV": 1.23, "below_conduction_band_eV": 0.85}, {"charges": "+1/0", "above_valence_band_eV": 1.59, "below_conduction_band_eV": 0.49}], "formation_energy_with_fermi_level_at_valence_band_top_eV": {"+2": 0.25, "+1": 1.49, "0": 3.08}, "formation_energy_with_fermi_level_in_mid_gap_eV": 2.34, "growth_for_these_energies": {"favours_the_defect": "most", "chemical_potentials_from_elements_at_0_K_eV": {"Tm": -2.52, "Cs": -2.06}, "in_equilibrium_with": ["solid ZnTe from the Materials Project", "solid TmZn₁₂ from the Materials Project", "solid Cs₃Tm₁₁Te₁₈ from the Materials Project"]}, "opposite_growth": {"chemical_potentials_from_elements_at_0_K_eV": {"Tm": -4.18, "Cs": -2.02}, "in_equilibrium_with": ["solid Cs₂Te₃ from the Materials Project", "solid Cs₂ZnTe₂ (structure by analogy)", "solid Cs₂Zn₃Te₄ (structure by analogy)"], "adds_to_formation_energy_eV": 1.71}, "unpaired_electrons_outside_4f_shells": {"+2": 0, "+1": 1, "0": null}, "capture_of_a_carrier": {"charge_before": 1, "captures": "hole", "zero_phonon_line_eV": 1.23, "relaxation_energy_eV": 0.25, "mean_phonon_energy_meV": 15, "huang_rhys_factor": 16.3, "classical_barrier_to_nonradiative_capture_eV": 0.98, "emission_peak_if_radiative_eV": 0.99, "emission_width_at_300_K_eV": 0.27}}, "structure": {"cell": {"a": 4.346, "b": 16.742, "c": 11.509}, "sites": [["Cs", "4c", 0, 0.2549, 0.25], ["Tm", "4a", 0, 0, 0], ["Zn", "4c", 0, 0.5401, 0.25], ["Te", "4c", 0, 0.9419, 0.25], ["Te", "8f", 0, 0.3784, 0.5547]], "relaxed_in": "r²SCAN+rVV10", "starting_structure": "a measured one from the Crystallography Open Database"}, "ground_state": {"method": "r²SCAN+rVV10", "program": "our DFT code", "energy_above_hull_meV_per_atom": 0, "magnetic_order_without_4f_moments": "none"}, "notes_on_the_results": {"notes": ["Aligned by the mean electrostatic potential, HSE06's valence-band top lies 0.22 eV below r²SCAN+rVV10's, and its conduction-band bottom 0.16 eV above r²SCAN+rVV10's, whose gap is 1.71 eV with the supercell's settings. These values leave out spin–orbit coupling, which narrows the ground state's gap by 0.24 eV. The 4f electrons of Tm are held in the core, so any band edge, level or trapping that they would bring is left out. Unless it is said below, a deep level stays put while those edges move, so its depth changes by that edge's shift.", "At a charge of +2, it has 2 Zn at 3.00 to 3.03 Å, 5 Te at 3.01 Å and 2 Tm at 3.81 Å, where Cs had 8 Te at 3.81 to 4.07 Å, 2 Zn at 4.20 Å and 2 Cs at 4.35 Å (of which 2 Cs are now 4.73 to 4.86 Å away and 4 Te are now 5.44 to 5.67 Å away), and lies 2.1 Å off the site. At a charge of +1, with one unpaired electron and 34% of the atoms' spin on one Tm, it has 2 Zn at 2.91 to 2.97 Å, 5 Te at 2.91 to 3.05 Å and 2 Tm at 3.68 Å, where Cs had 8 Te at 3.81 to 4.07 Å, 2 Zn at 4.20 Å and 2 Cs at 4.35 Å (of which 2 Cs are now 4.78 to 4.88 Å away and 4 Te are now 5.53 to 5.83 Å away), and lies 2.3 Å off the site. At a charge of 0, it has 5 Te at 2.85 to 3.07 Å and 2 Zn at 2.86 to 2.95 Å, where Cs had 8 Te at 3.81 to 4.07 Å, 2 Zn at 4.20 Å and 2 Cs at 4.35 Å (of which 2 Cs are now 4.82 to 4.88 Å away and 4 Te are now 5.51 to 5.92 Å away), and lies 2.4 Å off the site.", "At a charge of +1 the defect can capture a hole from the valence-band top, which frees 1.23 eV. The atoms then move, by 3.1 amu^½ Å in mass-weighted distance, and give 0.25 eV to phonons, so the emission peaks at 0.99 eV. Of that relaxation, 0.11 eV is the correction for the cell's size, mostly for the ions' polarisation beyond it. The motion and its forces are only those within the cell. By the forces that set off that motion, the phonons' mean energy is 15 meV, and so the Huang–Rhys factor is 16. That makes the band 0.14 eV wide at half its height in the cold, and 0.27 eV at 300 K. The two states' parabolas cross 0.98 eV up, which is the classical barrier to capture without light. Any error in HSE06's gap passes into these energies. Stiff modes rule the phonons' mean energy, so the Huang–Rhys factor is a lower bound. This isn't the light of a transition within Tm's own d or f shells, which wasn't calculated. In our tests in GaN, this method's emission peaks were 0.15 to 0.9 eV too low.", "The spin isn't settled, since with two unpaired electrons the charge of 0 lies only about 0.01 eV higher than with none. No run was made at a negative charge, since the search stops where PBEsol shows no level of the defect's own for more electrons, so such a state isn't ruled out.", "Each charge's spin was chosen at a k-point that splits degenerate levels, and in PBEsol unless another came close there, so a higher one may be the true one. At a charge of +2, +1 and 0 it has moved so far that it is really an interstitial beside a vacancy. Only the nearest neighbours are listed, so longer bonds may be left out.", "The remaining notes are on the crystal's structure and ground state.", "The ground state's band edges weren't searched for again with spin–orbit coupling, so its gap with that may be too wide."]}, "run_times": {"this_property": ["Our DFT code, r²SCAN single point, 2 runs (12 atoms): 7 s (24 k-points) and 13 s (120 k-points) on 4 vCPUs (AMD EPYC).", "Our DFT code, r²SCAN single point with band energies (12 atoms, 24 k-points, bands at 49 k-points): 9 s on 16 vCPUs (Intel Xeon).", "Our DFT code, r²SCAN single point with band energies, 2 runs (12 atoms): 7 s (24 k-points, bands at 8 k-points) and 18 s (81 k-points, bands at 4 k-points) on 4 vCPUs.", "Our DFT code, HSE06 single point with band energies (12 atoms, 24 k-points, bands at 1 k-point): 2.1 min on 16 vCPUs (Intel Xeon).", "Our DFT code, r²SCAN DFPT Γ-point phonons, permittivity and Born charges with their ground state (12 atoms, 48 k-points, 768-point k-mesh for the field's response in a reduced basis): 4.2 min on one H100 GPU.", "pydefect, finite-size charge corrections, 10 runs: 2 to 3 s each on 4 vCPUs, summing to 25 s.", "Its runs, timed or not, include those on the perfect crystal, and any on an element, but not those behind its hull of competing phases."]}}